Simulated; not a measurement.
{"formula": "YCr2S4", "space_group": "Imma", "property": "altermagnetism and spin splitting", "method": {"name": "r²SCAN", "program": "dft", "known_error": "Its classing of a given order agreed with a second analysis for all 137 antiferromagnets in our tests, so it is as sure as the calculated order and structure."}, "notes": ["The remaining notes are on the crystal's structure and ground state.", "r²SCAN can choose the wrong magnetic order, or give one to a crystal that really has none."], "caution": "The crystal's structure or ground state is in some doubt; see the notes after the results.", "structure": {"cell": {"a": 7.277, "b": 7.771, "c": 10.101}, "sites": [["Y", "4a", 0, 0, 0], ["Cr", "4b", 0, 0, 0.5], ["Cr", "4c", 0.25, 0.25, 0.25], ["S", "8h", 0, 0.0375, 0.2633], ["S", "8i", 0.2416, 0.25, 0.4929]], "relaxed_in": "r²SCAN", "starting_structure": "a calculated one from the Materials Project"}, "values": {"is_altermagnet": false, "largest_spin_moment_within_a_sphere_μB": 3.31, "best_other_order_less_best_altermagnet_meV_per_magnetic_atom": -19}, "ground_state": {"method": "r²SCAN", "program": "dft", "energy_above_hull_meV_per_atom": 54, "magnetic_order": "antiferromagnetic"}, "notes_on_the_results": {"notes": ["In the calculated order, spins are parallel out to 3.64 Å, and opposed in half of the Cr1–Cr2 pairs at 3.67 Å and in all of the Cr1–Cr1 pairs at 3.89 Å. An element's sites are numbered as they come in the structure. The real crystal's pattern can be another.", "It isn't an altermagnet, since a translation takes one spin's atoms to the other's, which makes the two spins' bands the same at every k-point. Of the orders that were searched, the best altermagnet lies 19 meV per Cr higher. That compares the best order of each sort on the structure and k-points of the search's rougher runs, and so leaves out what each gains by relaxing.", "The remaining notes are on the crystal's structure and ground state.", "In its magnetic order, a distortion shifts atoms by up to 0.04 Å, which is averaged out in the structure that is given.", "Without a U, the gap in r²SCAN of a compound with moments on an open d shell can be several times too narrow."]}}